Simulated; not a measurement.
{"formula": "SrCd2UO6", "space_group": "R3", "property": "band gap", "method": {"name": "HSE06, without phonons or spin–orbit coupling, but for the values that name the coupling", "program": "dft", "known_error": "In our three tests on gaps that end in an empty f level, HSE06 without spin–orbit coupling lay 0 to 1.1 eV above the measured optical gap."}, "notes": ["The change that spin–orbit coupling makes to the gap is from HSE06 made self-consistent with it.", "Coordinates of k are in the reciprocal axes of the conventional cell."], "structure": {"cell": {"a": 5.808, "c": 15.502}, "sites": [["Sr", "3a", 0, 0, 0], ["Cd", "3a", 0, 0, 0.2134], ["Cd", "3a", 0, 0, 0.7242], ["U", "3a", 0, 0, 0.5123], ["O", "9b", 0.0293, 0.3435, 0.1106], ["O", "9b", 0.0651, 0.6816, 0.2654]], "relaxed_in": "r²SCAN", "starting_structure": "a calculated one from the Alexandria database"}, "values": {"band_gap_eV": 3.83, "gap_type": "indirect", "valence_top_at": "zone-boundary point k = (0.5, 0, 0.5)", "conduction_bottom_at": "Γ", "least_direct_gap_eV": 3.88, "least_direct_gap_at": "zone-boundary point k = (0.5, 0, 0.5)", "band_gap_with_spin_orbit_eV": 3.59, "gap_type_with_spin_orbit": "indirect, but nearly direct", "least_direct_gap_with_spin_orbit_eV": 3.61}, "ground_state": {"method": "r²SCAN", "program": "dft", "energy_above_hull_meV_per_atom": 87, "band_gap_eV": 2.26, "band_gap_with_spin_orbit_eV": 2.01, "magnetic_order": "none"}, "run_times": {"this_property": ["HSE06 single point with band energies, 2 runs (10 atoms): 39 s (3×3×3 k-mesh, bands at 3 k-points) and 46 s (4×4×4 k-mesh, bands at 1 k-point) on 16 vCPUs (Intel Xeon).", "HSE06+SOC single point with band energies (10 atoms, 3×3×3 k-mesh, bands at 3 k-points): 65 s on 16 vCPUs (Intel Xeon).", "Together these used 40 vCPU-minutes."]}}